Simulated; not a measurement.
{"formula": "Rb(H2SeO3)(HSeO3)", "space_group": "P2_12_12_1", "property": "the gap in a hybrid whose exact exchange follows the crystal's screening at every distance", "method": {"name": "a range-separated dielectric-dependent hybrid, starting from the crystal as relaxed in r²SCAN", "program": "dft", "run_in": "DD-RSH-CAM with spin–orbit coupling", "in_general": "DD-RSH-CAM (Chen et al., 2018, Phys. Rev. Materials 2, 073803) has full exact exchange at short range, and at long range a share 1/ε∞, by r²SCAN. Elements beyond Ni bring spin–orbit coupling, except beside some lanthanides. Zero-point motion is omitted. On 37 semiconductors without O or Cu, at measured cells, its mean error was 0.16 eV, and plain HSE06's 0.22. Many oxides' gaps are 0.5 to 1 eV too wide. The DFT code gives the permittivity, the screening and the levels. Our own scripts fit the range, and find the band edges, taking levels between the k-mesh's points from a like hybrid of shorter range."}, "notes": ["The DFT code calculated the crystal as relaxed in r²SCAN, with no atom moved, and made its orbitals self-consistent in the dielectric-dependent hybrid DD-RSH-CAM. Here its share of exact exchange falls from 100% at short range to 37.0% at long range, and the rest is PBE's. The share is half way down when two electrons are 0.36 Å apart."], "values": {"band_gap_by_DD-RSH-CAM_in_eV": 7.92, "excess_of_the_least_direct_gap_over_the_band_gap_by_DD-RSH-CAM_in_eV": 0.09, "electronic_permittivity_by_r²SCAN": 2.7, "inverse_range_of_the_screening_in_Å⁻¹": 1.31}, "structure": {"cell": {"a": 5.941, "b": 6.268, "c": 17.84}, "sites": [["Rb", "4a", 0.016, 0.0224, 0.3341], ["H", "4a", 0.0269, 0.2485, 0.7174], ["H", "4a", 0.1502, 0.0416, 0.1375], ["H", "4a", 0.2275, 0.7041, 0.5158], ["Se", "4a", 0.0215, 0.9171, 0.9945], ["Se", "4a", 0.0378, 0.4476, 0.8557], ["O", "4a", 0.0276, 0.4461, 0.4129], ["O", "4a", 0.055, 0.72, 0.8311], ["O", "4a", 0.1742, 0.3234, 0.7879], ["O", "4a", 0.2053, 0.5654, 0.5444], ["O", "4a", 0.2389, 0.9025, 0.6773], ["O", "4a", 0.2437, 0.0721, 0.9769]], "relaxed_in": "r²SCAN", "starting_structure": "a measured one from the Crystallography Open Database"}, "notes_on_the_results": {"notes": ["The share at long range is the inverse of the electronic permittivity, which by perturbation theory in r²SCAN is 2.70, the mean of the principal values 2.65, 2.66 and 2.80.", "The inverse range, μ = 1.31 Å⁻¹, is fitted to the screening, as calculated at 1474 wavevectors in the random-phase approximation on r²SCAN's bands.", "Band gap in DD-RSH-CAM, with spin–orbit coupling: 7.92 eV, indirect, from the zone-boundary point k = (0, 0.5, 0) to Γ. The least direct gap is 8.01 eV, at Γ. Without the coupling the band gap is the same. The change that the coupling makes was found on a coarser k-mesh. Here k is in the reciprocal axes of the conventional cell."]}, "run_times": {"this_calculation": ["r²SCAN DFPT permittivity and Born charges with their ground state (48 atoms, 18 k-points, further k-points of its own for the field's response): 78 s on 16 vCPUs (Intel Xeon).", "RPA@r²SCAN dielectric matrix at one q-point with its ground state (48 atoms, 2 k-points, 2,771 empty bands, 100 eV screening cutoff): 5.6 min on 16 vCPUs (Intel Xeon).", "DD-RSH-CAM single point (48 atoms, 12 k-points): 2.4 min on 32 vCPUs (AMD EPYC).", "DD-RSH-CAM single point (48 atoms, 9 k-points): 8.1 min on 16 vCPUs (AMD EPYC).", "DD-RSH-CAM's screened stand-in single point with band energies (48 atoms, 12 k-points, bands at 7 k-points): 3.9 min on 32 vCPUs (AMD EPYC).", "DD-RSH-CAM's screened stand-in single point with band energies (48 atoms, 9 k-points, bands at 8 k-points): 17 min on 16 vCPUs (AMD EPYC).", "r²SCAN+SOC single point with band energies (48 atoms, 12 k-points, with a search for the band edges over many further k-points): 98 s on 16 vCPUs (Intel Xeon).", "DD-RSH-CAM+SOC single point (48 atoms, 9 k-points): 32 min on 32 vCPUs (AMD EPYC).", "DD-RSH-CAM's screened stand-in+SOC single point with band energies (48 atoms, 9 k-points, bands at 3 k-points): 5.6 h on 8 vCPUs (Intel Xeon).", "Together these used 74 vCPU-hours."]}}